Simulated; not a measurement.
{"formula": "La2BiN", "space_group": "P4/nmm", "property": "pair of antisites", "of": {"defect": "Bi and La on each other's sites", "charge": 0}, "method": {"name": "r²SCAN+rVV10 supercell, relaxed in a fixed cell", "program": "dft", "known_error": "It wasn't checked against measurement; in our tests larger cells changed it by up to 0.52 eV, and may change it by more where the two atoms aren't neighbours or leave their sites."}, "notes": ["An element's sites are numbered in the order in which the structure lists them.", "The values leave out spin–orbit coupling."], "caution": "The crystal's structure or ground state is in some doubt; see the notes after the results.", "values": {"energy_to_exchange_two_nearby_atoms_eV": null}, "structure": {"origin_choice": 2, "cell": {"a": 4.81, "c": 9.498}, "sites": [["La", "2a", 0.75, 0.25, 0], ["La", "2c", 0.25, 0.25, 0.3269], ["Bi", "2c", 0.25, 0.25, 0.6995], ["N", "2c", 0.25, 0.25, 0.0884]], "relaxed_in": "r²SCAN+rVV10", "starting_structure": "a calculated one from the Materials Project"}, "ground_state": {"method": "r²SCAN+rVV10", "program": "dft", "energy_above_hull_meV_per_atom": 0, "magnetic_order": "none"}, "notes_on_the_results": {"notes": ["Its energy isn't settled. One Bi lies 6.1 Å away, about as far as the supercell reaches, yet its bond to one La, which is 4.8 Å from the defect, goes from 3.73 to 4.20 Å. So the distortion may be that of the defect and its copies together, and a lone one's may differ. It seems to shift the Fermi level of so small a supercell, which can make its energy far too high. A pair that lies 0.76 eV above the cheapest fails a check. In a supercell of 48 atoms that repeats every 10.8 Å, the calculation gave 6.94 eV for the exchange of Bi–La1 (6.09 Å). A lone swap's energy in this crystal may be very different, so nothing here counts as a value. A learned potential (PET-OMat) gave DFT its first guess. Bi–La1 (3.73 Å) doesn't count, since on relaxing one of the two atoms goes back to its own site. But the exchange of Bi–La1 (3.73 Å) then leaves another defect, with an atom of La 2.1 Å from the nearest La site. That takes only about 5.1 eV, on the relaxation's k-points and with no further check, so the crystal may disorder more easily than its swap suggests.", "The remaining notes are on the crystal's structure and ground state.", "The ground state's bands, in r²SCAN+rVV10, touch or overlap only slightly, and that functional can close a real gap.", "Spin–orbit coupling takes the ground state's density of states at the Fermi level from 0.06 to 0.10 per eV per atom."]}, "run_times": {"this_property": ["The learned potential PET-OMat, relaxations of a supercell with an antisite pair, 2 runs (48 atoms): 51 s (1 defect position) and 1.8 min (3 defect positions) on 16 vCPUs (AMD EPYC).", "r²SCAN+rVV10 relaxation in a fixed cell, 7 runs (48 atoms, 18 k-points): from 94 s (7 steps) to 5.0 min (23 steps) on 16 vCPUs (AMD EPYC), summing to 21 min.", "r²SCAN+rVV10 single point, 4 runs: from 16 s (8 atoms, 810 k-points) to 5.5 min (48 atoms, 135 k-points) on 16 vCPUs (AMD EPYC), summing to 16 min.", "r²SCAN+rVV10 single point (8 atoms, 108 k-points): 10 s on 4 vCPUs (AMD EPYC).", "Together these used 11 vCPU-hours.", "Its runs, timed or not, include those on the perfect crystal."]}}